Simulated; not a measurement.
{"material": "amorphous Si₂N₂O", "defect": "Sc in place of Si", "method": "These results are calculated by density functional theory, in the hybrid HSE06 unless a key names another functional. The film is modelled by 6 periodic cells, with no surface, which were chosen from 32 for a low energy, a wide gap and few dangling bonds. First the learned potential PET-MAD-S 1.6 quenched 1 from the melt at about 60 K/ps, with springs to keep hot anions from pairing; learned NEP potentials quenched 5 from the melt at about 4 K/ps and a chosen density, with springs against gas molecules, and the learned PET-MAD-S 1.6 annealed those. r²SCAN then aged each by keeping whichever of over 100 local disturbances lowered it, and r²SCAN+rVV10 relaxed it to zero stress. Plain r²SCAN then relaxed its atoms once more. Each site is a random Si atom of a cell. The film only relaxes about the defect, and isn't melted or annealed with it, so an impurity that was there during growth may be bonded otherwise. Our plane-wave PAW DFT code relaxed each charge at fixed volume and spin, first in r²SCAN (500 eV) from distorted starts and from the neighbouring charges' structures, and then in HSE06 (450 eV) from the best of those, at the k-point (¼, ¼, ¼), with Γ too for the band edges. Spin–orbit coupling and zero-point motion are left out. Charged cells have Kumagai and Oba's correction, and vertical levels that of Gake et al., both in our own code, with the film's dielectric constants from perturbation theory in r²SCAN, at Γ in one to three of its cells.", "known_error": "In our tests, mostly on vacancies, H and main-group guests in oxides and nitrides, a site's thermodynamic level in HSE06 moved by 0.05 eV in VASP at the same structures (root mean square), by 0.2 in a cell four times as large, and by 0.2 with 60% more starts, which moved a mean of six sites by 0.1. Most hardly moved, and a few by 1 eV or more. Those starts moved HSE06's vertical levels by 0.4 eV, and formation energies in both HSE06 and r²SCAN by 0.2, apart from two sites in Si₃N₄. Where we compared them, HSE06's gaps of such cells lay from about 1.5 eV under measured ones (SiO₂ and AlN) to about 1 over (Nb₂O₅), so whether a level near an edge is in a real film's gap isn't settled.", "check_against_measurements": "We found no measured level of an identified defect in an amorphous nitride. In HSE06, eleven vertical levels in amorphous oxides were 0.9 eV from measured absorption, photoemission and detrapping energies (root mean square), which misses our bar of 0.6, though an absorption also has the attraction that these leave out. The error in a change was 1.2 eV, against 2.1 for predicting none. HSE06's thermodynamic levels in two silicate glasses failed against redox potentials in melts: under 80% of pairs were in order, and changes were worse than predicting none. A melt compensates each charge and these cells don't, and the errors follow the defect's charge, by about 1 eV for each unit.", "definitions": "A level is the Fermi level at which two relaxed charges are equal in energy, whatever barrier lies between them. A vertical level keeps the atoms of its first charge, and has no attraction between electron and hole. Each method's edges are its own highest filled and lowest empty levels of the same cell with nothing added. They can be tail states, and they and the film's own traps can lie on the miscoordinated atoms that a fast quench leaves. U is the level at which a charge gains an electron less that at which it loses one. It is given only at sites where every carrier is on or beside the defect, and the spin on the Sc changes in both steps with no bond between anions made or broken, so its mean needn't be the difference of the mean levels. A carrier counts as spread if under about half of it lies in a sphere of 15 atoms' volume. So small a cell can't hold a shallow, hydrogen-like state. A state with no unpaired electron is spin-restricted. Each method has its own state of each charge, which is the lowest that it found, except that one with a spread carrier has to be 0.7 eV lower to count, and one with a carrier trapped elsewhere 0.5 eV. Charges that weren't tried can be lower, as the film itself can trap further carriers. A bond is any contact within 0.45 Å of the covalent radii's sum that no third atom bridges at over 80°. Formation energies have the Fermi level at the method's own valence edge, and exchange atoms with hcp Sc and Si. They leave out what the glass itself gained, where undoing the defect shows a gain. If the Sc held all the change, its formal valence would be the charge plus 4. An atom's spin or share is that in its Voronoi cell.", "charges_tried": ["0", "−1"], "site": "6 of 6", "place_angstrom": [9.8, 8.94, 7.67], "bonds_of_the_Si_that_was_there_in_r2scan": "N at 1.70, N at 1.74, N at 1.76, N at 1.87 Å", "the_host_cells_atoms_by_number_of_bonds_in_r2scan": {"N": {"3": 44}, "O": {"2": 20, "3": 2}, "Si": {"4": 42, "5": 2}}, "structure_before_relaxing_made_from_the_r2scan_host": {"lattice_angstrom": [[10.602, 0.083, -0.054], [0.084, 11.062, -0.032], [-0.054, -0.032, 10.816]], "positions_angstrom": {"N1": [1.18, 4.73, 6.43], "N2": [1.58, 5.72, 3.87], "N3": [7.95, 3.45, 2.6], "N4": [6.39, 2.63, 0.89], "N5": [0.71, 10.54, 4.69], "N6": [7.68, 6.04, 6.36], "N7": [5.09, 1.87, 3.32], "N8": [0.5, 0.35, 10.41], "N9": [1.75, 10.67, 7.6], "N10": [3.73, 3.99, 5.15], "N11": [10.57, 3.55, 3.62], "N12": [10.17, 7.51, 6.52], "N13": [0.47, 1.92, 6.33], "N14": [1.13, 6.64, 10.46], "N15": [5.77, 1.3, 9.47], "N16": [9.42, 2.08, 1.14], "N17": [5.32, 9.5, 9.59], "N18": [10.58, 5.58, 1.64], "N19": [3.13, 9.51, 5.32], "N20": [6.38, 7.42, 2.72], "N21": [7.07, 0.59, 7.64], "N22": [2.62, 10.17, 10.61], "N23": [6.09, 7.38, 8.45], "N24": [8.04, 8.15, 4.47], "N25": [5.72, 9.97, 3.44], "N26": [0.22, 8.9, 9.09], "N27": [7.38, 8.5, 0.16], "N28": [8.34, 10.9, 10.56], "N29": [8.08, 9.09, 7.98], "N30": [3.73, 8.57, 7.42], "N31": [8.54, 4.3, 10.58], "N32": [3.04, 10.73, 2.77], "N33": [9.77, 10.49, 6.89], "N34": [2.86, 6.34, 1.61], "N35": [1.71, 4.02, 0.22], "N36": [4.87, 0.29, 1.04], "N37": [4.46, 8.61, 1.33], "N38": [9.27, 6.07, 4.09], "N39": [8.59, 10.11, 2.65], "N40": [3.58, 7.42, 9.87], "N41": [3.68, 2.65, 10.72], "N42": [8.71, 1.93, 9.42], "N43": [9.44, 1.37, 3.97], "N44": [8.12, 6.32, 1.61], "O45": [0.46, 10.69, 2.09], "O46": [4.87, 2.58, 7.28], "O47": [5.35, 7.4, 5.78], "O48": [2.03, 2.79, 8.4], "O49": [5.41, 4.29, 3.02], "O50": [7.57, 10.56, 5.29], "O51": [3.0, 5.02, 9.05], "O52": [4.33, 0.14, 7.2], "O53": [5.16, 5.25, 7.16], "O54": [7.67, 3.92, 7.96], "O55": [6.46, 3.69, 5.6], "O56": [5.51, 6.3, 0.45], "O57": [1.63, 7.01, 8.02], "O58": [2.65, 6.65, 5.86], "O59": [9.03, 3.58, 5.77], "O60": [1.61, 8.43, 3.27], "O61": [1.81, 1.58, 1.53], "O62": [2.93, 3.52, 2.62], "O63": [3.9, 7.56, 3.81], "O64": [10.26, 3.92, 8.35], "O65": [10.0, 8.79, 0.72], "O66": [9.3, 6.73, 10.06], "Si67": [0.99, 6.46, 6.71], "Si68": [0.83, 3.27, 7.41], "Si69": [1.46, 5.56, 0.87], "Si70": [4.6, 0.22, 2.77], "Si71": [0.49, 0.11, 6.39], "Si72": [4.19, 3.35, 3.59], "Si73": [10.58, 5.25, 3.33], "Si74": [7.97, 6.9, 3.22], "Si75": [5.02, 3.87, 6.34], "Si76": [5.09, 8.48, 2.91], "Si77": [1.33, 10.3, 9.33], "Si78": [4.08, 7.1, 0.64], "Si79": [2.56, 2.9, 1.18], "Si80": [10.09, 2.6, 5.0], "Si81": [8.82, 3.58, 9.04], "Si82": [7.42, 0.81, 9.34], "Si83": [8.55, 9.61, 0.88], "Si84": [2.66, 3.58, 9.68], "Si85": [7.76, 4.31, 6.38], "Si86": [2.15, 9.88, 3.95], "Si87": [10.47, 7.86, 10.28], "Si88": [4.6, 8.18, 8.77], "Si89": [8.03, 3.11, 0.84], "Si90": [3.24, 10.12, 6.94], "Si91": [5.43, 1.14, 7.81], "Si92": [4.38, 9.95, 0.17], "Si93": [2.38, 5.04, 5.22], "Si94": [8.05, 10.49, 6.83], "Si95": [1.72, 11.09, 1.07], "Si96": [9.41, 2.57, 2.75], "Si97": [3.81, 7.97, 5.78], "Si98": [6.9, 8.67, 9.28], "Si99": [6.31, 2.99, 2.57], "Si100": [2.34, 6.48, 9.31], "Si101": [8.84, 7.02, 5.48], "Si102": [10.1, 10.91, 3.35], "Si103": [6.14, 6.57, 6.96], "Si104": [2.43, 7.05, 3.11], "Si105": [5.16, 1.74, 0.12], "Si106": [7.42, 9.69, 3.92], "Si107": [9.22, 5.72, 0.52], "Si108": [6.75, 7.16, 1.07], "Si109": [9.57, 1.02, 10.62], "Sc110": [9.8, 8.94, 7.67]}}, "gap_in_hse06_ev": 4.62, "gap_in_r2scan_ev": 3.67, "levels": [{"charges": "0/−1", "above_valence_edge_in_hse06_ev": 1.4, "below_conduction_edge_in_hse06_ev": 3.22, "above_valence_edge_in_r2scan_ev": 0.8, "notes_on_hse06": ["Here a carrier lies mainly on the film's atoms beyond the defect's first neighbours at charge 0, in a trap that the film has anyway or that the defect made."]}], "states_in_hse06": [{"charge": "0", "unpaired_electrons": 1, "carriers": "some trapped elsewhere in the film", "lowest_of_the_charges_tried_at_fermi_levels": "below 1.40 eV", "formation_energy_in_r2scan_ev": -0.58, "bonds_of_the_added_Sc": "N at 1.99, N at 2.05, N at 2.08, N at 2.15 Å", "atoms_with_most_spin": [{"atom": "N32", "spin": 0.79, "from_the_added_atom_angstrom": 6.4, "bonds": "Si at 1.72, Si at 1.73 Å"}, {"atom": "N19", "spin": 0.1, "from_the_added_atom_angstrom": 4.6, "bonds": "Si at 1.70, Si at 1.73, Si at 1.73 Å"}], "other_minima": [{"uncorrected_energy_over_this_in_hse06_ev": 0.16, "unpaired_electrons": 1}, {"uncorrected_energy_over_this_in_hse06_ev": 0.62, "unpaired_electrons": 1, "carriers": "on or beside the defect"}], "unpaired_electrons_tried_in_either_method": [1], "starts": {"HSE06": 4, "r²SCAN": 11}, "largest_force_ev_per_angstrom": 0.019, "relaxed_positions_of_atoms_that_moved_over_0.15_angstrom": {"N1": [1.28, 4.6, 6.4], "N7": [5.28, 1.9, 3.34], "N8": [0.45, 0.49, 10.26], "N12": [10.26, 7.25, 6.19], "N21": [7.04, 0.76, 7.57], "N26": [0.39, 8.93, 9.31], "N29": [7.85, 9.27, 8.04], "N32": [3.29, 10.88, 3.33], "N33": [9.69, 10.69, 6.93], "N37": [4.33, 8.65, 1.39], "N38": [9.13, 5.91, 3.98], "N42": [8.58, 2.0, 9.49], "O57": [1.46, 6.88, 8.01], "O61": [2.04, 1.44, 1.61], "Si67": [1.02, 6.31, 6.61], "Si70": [4.81, 0.26, 2.87], "Si95": [1.52, 11.22, 0.82], "Si101": [8.85, 6.9, 5.35], "Sc110": [9.84, 8.78, 7.65]}}, {"charge": "−1", "unpaired_electrons": 0, "lowest_of_the_charges_tried_at_fermi_levels": "above 1.40 eV", "formation_energy_in_r2scan_ev": 0.22, "correction_included_in_hse06_ev": 0.2, "bonds_of_the_added_Sc": "N at 2.00, N at 2.04, N at 2.10, N at 2.17, O at 2.79 Å", "unpaired_electrons_tried_in_either_method": [0], "starts": {"HSE06": 1, "r²SCAN": 8}, "largest_force_ev_per_angstrom": 0.01, "relaxed_positions_of_atoms_that_moved_over_0.15_angstrom": {"N8": [0.42, 0.77, 9.88], "N12": [10.26, 7.29, 6.2], "N21": [7.08, 0.76, 7.63], "N22": [2.56, 10.33, 10.77], "N26": [0.41, 9.03, 9.4], "N29": [7.9, 9.25, 8.04], "N33": [9.7, 10.69, 6.86], "N38": [9.14, 5.96, 3.99], "N42": [8.43, 2.12, 9.67], "O57": [1.43, 6.95, 8.02], "O65": [9.92, 8.78, 0.89], "Si77": [1.3, 10.48, 9.42], "Si87": [10.53, 7.97, 10.44], "Si89": [8.1, 3.03, 0.66], "Si95": [2.01, 11.05, 1.47], "Sc110": [9.93, 8.84, 7.69]}}]}